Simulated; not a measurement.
{"formula": "GdMnSbO6", "space_group": "P312", "property": "magnetic ground state among collinear orders", "method": {"name": "r²SCAN+U (U = 1.7 eV on Mn)", "program": "dft", "known_error": "On oxides and halides with a U in our tests, it told rightly whether a magnet has a net moment or is an antiferromagnet in 158 of 184, missed measured ordered moments by 0.3 μB on average, and gave an order to 10 of 11 that really have none. Its competing phases and elements may have used any of our builds. Put on one zero, their energies agreed within 0.13 meV per atom in nine of ten, but about one magnetic run in fifty ended in another state."}, "notes": ["The moments are spins alone, and a site's is that within a sphere whose radius is about 0.4 of its atom's shortest bond.", "The values with spin–orbit coupling rest on a further run, with no atom moved and the spins started along c. All the others leave it out.", "In our tests on oxides, the gap in r²SCAN with a U missed measured ones by 0.5 eV on average, and was about as often too wide as too narrow."], "caution": "Some of these results are doubtful; see the notes after them.", "structure": {"cell": {"a": 5.093, "c": 4.969}, "sites": [["Gd", "1a", 0, 0, 0], ["Mn", "1d", "1/3", "2/3", 0.5], ["Sb", "1f", "2/3", "1/3", 0.5], ["O", "6l", 0.0108, 0.3714, 0.2841]], "relaxed_in": "r²SCAN+U (U = 1.7 eV on Mn)", "starting_structure": "a guess, made by putting other elements into another crystal's structure, and relaxing or resizing it with learned potentials"}, "values": {"magnetic_order": "antiferromagnetic", "kind_of_order_is_decided_in_this_method": true, "net_moment_μB_per_formula_unit": 0.0, "site_moments_μB": {"Gd": [6.88, -6.88], "Mn": [2.62, -2.62]}, "with_spin_orbit": {"sizes_of_spin_moments_μB": {"Gd": 6.85, "Mn": 2.62}}, "without_it_on_the_same_k_points": {"sizes_of_spin_moments_μB": {"Gd": 6.88, "Mn": 2.62}}, "list_of_orders": [{"order": "the ground state's order (spins opposed in all of the Mn–Mn pairs at 4.97 Å, 2/3 at 5.09 Å and half of the Gd–Mn pairs at 3.85 Å)", "energy_meV_per_magnetic_atom": -0.6}, {"order": "spins opposed in none of the Mn–Mn pairs at 4.97 Å, 2/3 at 5.09 Å and 1/3 of the Gd–Mn pairs at 3.85 Å", "energy_meV_per_magnetic_atom": -0.5}, {"order": "spins opposed in none of the Mn–Mn pairs at 4.97 Å, 2/3 at 5.09 Å and 2/3 of the Gd–Mn pairs at 3.85 Å", "energy_meV_per_magnetic_atom": -0.2}, {"order": "parallel spins", "energy_meV_per_magnetic_atom": 0}, {"order": "Gd opposed to Mn (spins opposed in none of the Mn–Mn pairs at 4.97 Å, none at 5.09 Å and all of the Gd–Mn pairs at 3.85 Å)", "energy_meV_per_magnetic_atom": 1.2}]}, "ground_state": {"method": "r²SCAN+U", "program": "dft", "energy_above_hull_meV_per_atom": 0}, "notes_on_the_results": {"notes": ["By their coarse meshes of k-points, the list's energies can be several meV off.", "Mn spins are opposed in all of the Mn–Mn pairs at 4.97 Å and in 2/3 at 5.09 Å. Gd spins are opposed in all of the Gd–Gd pairs at 4.97 Å and in 2/3 at 5.09 Å. The spins form alternating (101) layers, 3.3 Å apart.", "This is the lowest state found from six collinear starts. The list's distances and energies, per Gd or Mn atom, are from rougher runs with fewer k-points, on the structure relaxed from parallel spins. With the full k-points, and relaxed only where that promised a gain, this state lies 0.6 meV per Gd or Mn atom below parallel spins. Relaxing this order promised next to no gain, so its structure is the one to which the parallel start relaxed. The list leaves out further states, from +0.2 up."]}}